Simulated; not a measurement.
{"formula": "Cs2RbBiCl6", "space_group": "P2_1/c", "property": "spin–orbit splittings at the band edges", "method": {"name": "r²SCAN with spin–orbit coupling", "program": "dft", "known_error": "In our tests on 11 semiconductors with no atom heavier than tellurium, r²SCAN's split-off energies were typically 5% under the measured ones (in Carrier and Wei, arXiv:cond-mat/0403409), while its gaps are usually too narrow, and its spin splittings have had only one test against measurement (Sakano et al., arXiv:1205.3005)."}, "notes": ["The bands, and so the gap, were made self-consistent with spin–orbit coupling, with no atom moved.", "The crystal has an inversion, which with time reversal keeps every level twofold, so no band's spins are split.", "Coordinates of k are in the reciprocal axes of the conventional cell.", "The remaining notes are on the crystal's structure and ground state.", "Without spin–orbit coupling, the gap in r²SCAN+rVV10 of a compound of Pb, Bi or Po can be far wider than the real one, as it is in PbTe and Bi₂Te₃.", "With spin–orbit coupling a gap in r²SCAN+rVV10 is usually too narrow, so it needn't be nearer the real one than the gap without."], "caution": "The crystal's structure or ground state is in some doubt; see the notes after the results.", "values": {"r²SCAN_gap_without_the_coupling_eV": 4.5, "r²SCAN_gap_with_the_coupling_eV": 3.37, "valence_top_at": "zone-boundary point k = (0, 0.5, 0.5)", "conduction_bottom_at": "zone-boundary point k = (0.5, 0, −1)", "valence_spin_splitting_meV": 0, "valence_spin_splitting_coefficient_α_eV_Å": 0, "conduction_spin_splitting_meV": 0, "conduction_spin_splitting_coefficient_α_eV_Å": 0}, "structure": {"cell": {"a": 7.621, "b": 8.342, "c": 13.735, "beta": 124.2}, "sites": [["Cs", "4e", 0.2802, 0.0752, 0.7519], ["Rb", "2a", 0, 0, 0], ["Bi", "2d", 0.5, 0, 0.5], ["Cl", "4e", 0.1834, 0.0229, 0.2689], ["Cl", "4e", 0.2431, 0.671, 0.0399], ["Cl", "4e", 0.3791, 0.219, 0.0459]], "relaxed_in": "r²SCAN+rVV10", "starting_structure": "a calculated one from the Alexandria database"}, "ground_state": {"method": "r²SCAN+rVV10", "program": "dft", "energy_above_hull_meV_per_atom": 21, "magnetic_order": "none"}, "notes_on_the_results": {"notes": ["Without the coupling, neither edge is a threefold level that lies clear of the other bands, so no split-off energy is given.", "The remaining notes are on the crystal's structure and ground state.", "Learned potentials relaxed some other structures of this formula and put them higher, and DFT didn't calculate them, so one may still be lower."]}, "run_times": {"this_property": ["r²SCAN single point (20 atoms, 18 k-points): 24 s on 4 vCPUs (Intel Xeon).", "r²SCAN single point (20 atoms, 60 k-points): 13 s on 16 vCPUs (Intel Xeon).", "r²SCAN single point with band energies, 2 runs (20 atoms, 18 k-points): 20 s (bands at 48 k-points) and 26 s (bands at 57 k-points) on 16 vCPUs (Intel Xeon).", "r²SCAN+SOC single point with band energies (20 atoms, 18 k-points, with a search for the band edges over many further k-points): 42 s on 16 vCPUs (Intel Xeon).", "Together these used 29 vCPU-minutes."]}}